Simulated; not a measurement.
{"formula": "Sc2Ir3PtSi4", "space_group": "P-4m2", "property": "orbital make-up of the electronic states", "method": {"name": "r²SCAN, with Löwdin's projections of the states", "program": "our DFT code", "known_error": "In our tests on 61 crystals, our DFT code and VASP agreed within 0.05 eV on a centre and 1 point on a share nine times in ten, but another choice of orbitals often changes a share by 10 to 60% of itself, and typically moves a centre by 0.1 eV, or by 0.3 for an early metal's d and 0.7 for a metal's p."}, "notes": ["Our DFT code projects the states on free atoms' orbitals, made orthogonal by Löwdin's method, and our own script averages over energy, so counts and shares are approximate.", "A shell's centre is the mean energy of the middle 80% of its filled states, over all its element's atoms, and its marks are the means around their 10% and 90% points. Its count includes its share of the bonds, so a formally empty shell has one too.", "Energies are from the Fermi level, and states are counted down to −12 eV, or −17 for Sc 3d and Si 3p. A shell may have gaps between its marks, so its centre is a mean and needn't be a level. Weight in a distant band can pull a mark far out, and the centre too.", "Densities of states are of both spins, and are converged to about 5%, except beside narrow peaks and in dips. Those at the Fermi level are averaged over about 0.1 eV, so beside a steep edge they take in its tail.", "The rest of the states lies in shells that aren't named, such as most elements' outer s, or in no orbital, as between the atoms. Most metals' empty p shells aren't projected on, so their neighbours' counts and shares take in part of that weight.", "The d shell of Sc is wide enough to take in part of the neighbours' states, so its weight in the filled states and at the Fermi level can be too high.", "These states are calculated without spin–orbit coupling, which would split Ir 5d and Pt 5d."], "values": {"filled_shells": {"Sc 3d": {"electrons_per_atom": 1.8, "centre_eV": -2.25, "lower_mark_eV": -6.8, "upper_mark_eV": -0.3}, "Ir 5d": {"electrons_per_atom": 8.2, "centre_eV": -3.69, "lower_mark_eV": -6.4, "upper_mark_eV": -1.6}, "Pt 5d": {"electrons_per_atom": 8.9, "centre_eV": -4.83, "lower_mark_eV": -7.1, "upper_mark_eV": -2.4}, "Si 3p": {"electrons_per_atom": 2.9, "centre_eV": -4.57, "lower_mark_eV": -7.8, "upper_mark_eV": -0.9}}, "states_at_the_fermi_level_per_eV_per_atom": 0.32, "mean_states_per_eV_per_atom_in_ranges_from_the_fermi_level": {"−1.5 to 0 eV": 0.46, "−0.3 to 0 eV": 0.41, "0 to 0.3 eV": 0.32, "0 to 1.5 eV": 0.46}, "shares_at_the_fermi_level_percent": {"Sc 3d": 37, "Si 3p": 26, "Ir 5d": 23, "Pt 5d": 3, "the rest": 11}, "states_at_the_fermi_level_per_eV_per_atom_of_its_element": {"Sc 3d": 0.59, "Ir 5d": 0.25, "Pt 5d": 0.11, "Si 3p": 0.21}}, "structure": {"cell": {"a": 3.981, "c": 10.014}, "sites": [["Sc", "2g", 0, 0.5, 0.2574], ["Ir", "1a", 0, 0, 0], ["Ir", "2g", 0, 0.5, 0.6324], ["Pt", "1b", 0.5, 0.5, 0], ["Si", "1c", 0.5, 0.5, 0.5], ["Si", "1d", 0, 0, 0.5], ["Si", "2g", 0, 0.5, 0.8619]], "relaxed_in": "r²SCAN", "starting_structure": "a calculated one from the Alexandria database"}, "ground_state": {"method": "r²SCAN", "program": "our DFT code", "energy_above_hull_meV_per_atom": 39, "magnetic_order": "none"}, "notes_on_the_results": {"notes": ["Within 1.5 eV of the Fermi level the density of states, per eV and atom and averaged over about 0.1 eV, is highest (0.65) at −0.55 eV. Within 1.5 eV of the Fermi level it is lowest (0.32) at +0.15 eV."]}, "run_times": {"this_property": ["Our DFT code, r²SCAN single point with density of states (10 atoms, 324 k-points, 2,023-point k-mesh for the density of states): 23 s on 16 vCPUs (AMD EPYC)."]}}